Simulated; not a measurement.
{"series": "on bare Co(0001): first a precursor of Si dissociates at its bond to Cl; and in this step the two parts join again and leave", "what_changes": "the rest of the precursor", "about": "These values are gathered from the members' own records, and the series may have further members that aren't given here. A pair of members is compared in the methods that have both. The methods disagree on it if two put it in opposite orders, each by more than any stated margin, and it's otherwise too close to tell if one is within that margin. Signs are counted likewise. A percentage is null where the mean size is within the margin. Agreement between methods doesn't show that they're right.", "quantities": [{"quantity": "the reaction energy, in eV", "methods_and_checks": ["Plane-wave PAW DFT on slabs in the DFT code, with no zero-point terms. A learned potential proposed the structures, r²SCAN+rVV10 converged them, and any other method is a single point on those. This sort of step hasn't been checked against measurements. Where 17 of our saddles' energies from the gas were set against experiments, mostly for small molecules on silicon and metals, r²SCAN+rVV10 was off by 0.38 eV on average (70% of their mean size), and too low in 16. On the same structures the error was 0.30 eV (55%) in rev-vdW-DF2, 0.28 eV (51%) in RPBE. The methods' agreement is therefore also counted without them."], "members": [{"member": "SiH₃Cl", "r²SCAN+rVV10": 2.59, "rev-vdW-DF2": 2.34, "RPBE": 1.2}, {"member": "SiMe₃Cl", "r²SCAN+rVV10": 1.67, "rev-vdW-DF2": 1.34, "RPBE": -0.12}], "agreement": {"margin": 0.03, "rev-vdW-DF2 against r²SCAN+rVV10": {"on_each_member's_sign": {"agree": 2, "disagree": 0}, "on_each_pair's_order": {"agree": 1, "disagree": 0}, "mean_difference": -0.29, "mean_absolute_difference_as_percent_of_the_mean_size": 13.6, "mean_absolute_difference_in_changes_between_members_as_percent_of_their_mean_size": 8.7}, "RPBE against r²SCAN+rVV10": {"on_each_member's_sign": {"agree": 1, "disagree": 1}, "on_each_pair's_order": {"agree": 1, "disagree": 0}, "mean_difference": -1.59, "mean_absolute_difference_as_percent_of_the_mean_size": 74.6, "mean_absolute_difference_in_changes_between_members_as_percent_of_their_mean_size": 43.5}}}]}